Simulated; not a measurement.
{"formula": "KGaTe2", "space_group": "C2/c", "property": "spin–orbit splittings at the band edges", "method": {"name": "r²SCAN with spin–orbit coupling", "program": "dft", "known_error": "In our tests on 11 semiconductors with no atom heavier than tellurium, r²SCAN's split-off energies were typically 5% under the measured ones (in Carrier and Wei, arXiv:cond-mat/0403409), while its gaps are usually too narrow, and its spin splittings have had only one test against measurement (Sakano et al., arXiv:1205.3005)."}, "notes": ["The bands, and so the gap, were made self-consistent with spin–orbit coupling, with no atom moved.", "The crystal has an inversion, which with time reversal keeps every level twofold, so no band's spins are split.", "The remaining notes are on the crystal's structure and ground state.", "A real form can lie above another if it is made at high pressure or temperature. DFT can also misrank two forms, as r²SCAN puts rutile above anatase, and hcp Co above bcc.", "The gap in r²SCAN+rVV10 is typically 20 to 30% too narrow, by our tests.", "With spin–orbit coupling a gap in r²SCAN+rVV10 is usually too narrow, so it needn't be nearer the real one than the gap without."], "caution": "The crystal's structure or ground state is in some doubt; see the notes after the results.", "values": {"r²SCAN_gap_without_the_coupling_eV": 1.68, "r²SCAN_gap_with_the_coupling_eV": 1.52, "valence_top_at": "Γ", "conduction_bottom_at": "Γ", "valence_spin_splitting_meV": 0, "valence_spin_splitting_coefficient_α_eV_Å": 0, "conduction_spin_splitting_meV": 0, "conduction_spin_splitting_coefficient_α_eV_Å": 0}, "structure": {"cell": {"a": 11.776, "b": 11.778, "c": 16.409, "beta": 99.72}, "sites": [["K", "8f", 0.0287, 0.1805, 0.3914], ["K", "8f", 0.2215, 0.4301, 0.1182], ["Ga", "8f", 0.1015, 0.1911, 0.66], ["Ga", "8f", 0.1459, 0.4392, 0.8365], ["Te", "4e", 0, 0.4221, 0.25], ["Te", "4e", 0, 0.9457, 0.25], ["Te", "8f", 0.0492, 0.3142, 0.9377], ["Te", "8f", 0.2038, 0.0617, 0.5634], ["Te", "8f", 0.2391, 0.1836, 0.2539]], "relaxed_in": "r²SCAN+rVV10", "starting_structure": "a calculated one from the Materials Project"}, "ground_state": {"method": "r²SCAN+rVV10", "program": "dft", "energy_above_hull_meV_per_atom": 15, "magnetic_order": "none"}, "notes_on_the_results": {"notes": ["Without the coupling, neither edge is a threefold level that lies clear of the other bands, so no split-off energy is given.", "The remaining notes are on the crystal's structure and ground state.", "The crystal lies 15 meV per atom above another structure of this formula, one built by analogy with a form of KAlTe₂, in space group I4/mcm.", "The ground state's band edges weren't searched for again with spin–orbit coupling, so its gap with that may be too wide."]}, "run_times": {"this_property": ["r²SCAN single point (32 atoms, 12 k-points): 27 s on 4 vCPUs (AMD EPYC).", "r²SCAN single point (32 atoms, 48 k-points): 18 s on 16 vCPUs (AMD EPYC).", "r²SCAN single point with band energies, 2 runs (32 atoms, 12 k-points): 19 s (bands at 12 k-points) and 31 s (bands at 32 k-points) on 16 vCPUs (AMD EPYC).", "r²SCAN+SOC single point with band energies (32 atoms, 12 k-points, with a search for the band edges over many further k-points): 76 s on 16 vCPUs (AMD EPYC).", "Together these used 40 vCPU-minutes."]}}